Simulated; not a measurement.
{"formula": "Re6IrPd", "space_group": "P-6m2", "property": "orbital make-up of the electronic states", "method": {"name": "r²SCAN, with Löwdin's projections of the states", "program": "our DFT code", "known_error": "In our tests on 61 crystals, our DFT code and VASP agreed within 0.05 eV on a centre and 1 point on a share nine times in ten, but another choice of orbitals often changes a share by 10 to 60% of itself, and typically moves a centre by 0.1 eV, or by 0.3 for an early metal's d and 0.7 for a metal's p."}, "notes": ["Our DFT code projects the states on free atoms' orbitals, made orthogonal by Löwdin's method, and our own script averages over energy, so counts and shares are approximate.", "A shell's centre is the mean energy of the middle 80% of its filled states, over all its element's atoms, and its marks are the means around their 10% and 90% points. Its count includes its share of the bonds, so a formally empty shell has one too.", "Energies are from the Fermi level, and states are counted down to −12 eV. A shell may have gaps between its marks, so its centre is a mean and needn't be a level. Weight in a distant band can pull a mark far out, and the centre too.", "Densities of states are of both spins, and are converged to about 5%, except beside narrow peaks and in dips. Those at the Fermi level are averaged over about 0.1 eV, so beside a steep edge they take in its tail.", "The rest of the states lies in shells that aren't named, such as most elements' outer s, or in no orbital, as between the atoms. Most metals' empty p shells aren't projected on, so their neighbours' counts and shares take in part of that weight.", "These states are calculated without spin–orbit coupling, which would split Ir 5d and Re 5d."], "structure": {"cell": {"a": 5.534, "c": 4.385}, "sites": [["Re", "3j", 0.5061, 0.4939, 0], ["Re", "3k", 0.8263, 0.1737, 0.5], ["Ir", "1a", 0, 0, 0], ["Pd", "1d", "1/3", "2/3", 0.5]], "relaxed_in": "r²SCAN", "starting_structure": "a calculated one from the Open Quantum Materials Database"}, "values": {"filled_shells": {"Re 5d": {"electrons_per_atom": 5.9, "centre_eV": -3.17, "lower_mark_eV": -6.1, "upper_mark_eV": -0.7}, "Ir 5d": {"electrons_per_atom": 7.8, "centre_eV": -3.47, "lower_mark_eV": -6.1, "upper_mark_eV": -1.0}, "Pd 4d": {"electrons_per_atom": 9.0, "centre_eV": -4.17, "lower_mark_eV": -6.2, "upper_mark_eV": -1.8}}, "states_at_the_fermi_level_per_eV_per_atom": 0.51, "mean_states_per_eV_per_atom_in_ranges_from_the_fermi_level": {"−1.5 to 0 eV": 0.92, "−0.3 to 0 eV": 0.79, "0 to 0.3 eV": 0.31, "0 to 1.5 eV": 0.44}, "shares_at_the_fermi_level_percent": {"Re 5d": 72, "Ir 5d": 9, "Pd 4d": 4, "the rest": 15}, "states_at_the_fermi_level_per_eV_per_atom_of_its_element": {"Re 5d": 0.49, "Ir 5d": 0.38, "Pd 4d": 0.16}}, "ground_state": {"method": "r²SCAN", "program": "our DFT code", "energy_above_hull_meV_per_atom": 0, "magnetic_order": "none"}, "notes_on_the_results": {"notes": ["Within 1.5 eV of the Fermi level the density of states, per eV and atom and averaged over about 0.1 eV, is highest (1.16) at −1.25 eV. Within 1.5 eV of the Fermi level it is lowest (0.21) at +0.25 eV."]}, "run_times": {"this_property": ["Our DFT code, r²SCAN single point with density of states (8 atoms, 8×8×8 k-mesh, 2,940-point k-mesh for the density of states): 1.9 min on 4 vCPUs (Intel Xeon)."]}}